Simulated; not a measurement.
{"material": "TiAl on H-terminated diamond(111)", "family": "contacts to diamond", "design": {"semiconductor": "diamond", "face": "(111)", "contact": "TiAl", "termination": "H"}, "name": "TiAl on H-terminated diamond(111)", "semiconductor": "diamond", "semiconductor_face": "(111)", "contact": "TiAl", "contact_structure": "L1₀", "contact_space_group": "P4/mmm", "spin": "none, so any magnetic order is left out", "terminating_element": "H", "segregated_element": null, "method": "Periodic cells of alternating semiconductor and contact, each with two interfaces and its own orientation of the contact, which takes the strain. The learned potential PET-MAD chose each cell's endings and arrangement. Our DFT code then relaxed all but the semiconductor's middle in r²SCAN (PAW, 480 eV). A barrier joins r²SCAN's Fermi level to the bulk's HSE06 band edges through the electrostatic potential in that middle, with spin–orbit coupling in the valence edge. It and the interface energy are means of the cell's two interfaces. The interface energy is against the bulk semiconductor and the strained contact, whose strain energy is the learned potential's, at the chemical potentials given, which are in the middle of any range that is left free, and against the pure element for any added atoms. That with no reservoir has each cell at the potentials that favour it least, of those that the two crystals allow. A relaxation has settled once its forces are under 0.12 eV/Å and the next step promises under 0.03 eV, or once they are under 0.35 eV/Å and two steps have gained under 0.03 eV.", "check_against_measurements": {"summary": "This method failed its comparison with measurements on such contacts. Against published hole barriers of 38 contacts on bare or terminated diamond, it was 0.62 eV off (root mean square), and 0.31 eV too high on average. The difference between two contacts or terminations was 0.66 eV off, which ties with the 0.67 eV of predicting none. Compounds and interface energies are unchecked. That comparison came before terminated faces were made to keep their order, and a rerun of most of those cases was no better. The calculated gap is 5.30 eV, against a measured 5.47 (as quoted by Baumann and Nemanich, Journal of Applied Physics 83, 2072, 1998). So these values are this method's, and aren't known to be a real contact's.", "properties": {}}, "notes": ["every interface is clean and at 0 K; the search lets the outer 3 to 4 Å of each crystal mix, which for a reactive metal can take up most or all of the contact, as that may be only 11 Å thick", "the search is short and can miss the lowest arrangement, and the barriers have no image lowering or band bending", "the k-mesh is shifted to leave out the zone's centre, so states at a band's very edge aren't sampled; a negative barrier means that the Fermi level lies in the band, and its size is rough", "VASP supplied the band edges' small steps from the k-mesh to the true extrema, and the spin–orbit shift", "each face has one terminating atom for each of its outer atoms, and the search favoured arrangements that keep that layer on it under the contact"], "caution": "Some of these results are doubtful; see the notes after them.", "electron_barrier_eV": 4.79, "hole_barrier_eV": 0.5, "hse06_band_gap_eV": 5.3, "interface_energy_J_per_m2": 0.72, "interface_energy_with_no_reservoir_J_per_m2": 0.94, "values_are": "means over the cells", "cells_without_a_result": 0, "barrier_standard_error_eV": 0.08, "barrier_standard_error_is": "from the 0.14 eV by which such a contact's cells usually scatter", "chemical_potentials_against_the_elements_eV": {"C": 0.0, "Ti": -0.45, "Al": -0.45}, "cells": [{"contact_face": "(110)", "contact_strains_percent": [1.6, -5.4], "area_angstrom2": 54.9, "formula": "C200H20Al25Ti20", "electron_barrier_eV": 4.82, "hole_barrier_eV": 0.48, "interface_energy_J_per_m2": 0.72, "k_mesh": [4, 4, 1], "largest_force_eV_per_angstrom": 0.066, "relaxation_settled": true, "thickest_mixed_layer_angstrom": 0.0, "contact_atoms": 45, "contact_atoms_over_3.6_angstrom_from_the_semiconductors": 45, "structure_from_the_learned_potential": {"lattice_angstrom": [[-1.259, 6.541, 0.0], [-7.553, -4.361, 0.0], [-3.329, 0.769, 38.316]], "species": ["Al", "Al", "Al", "Al", "Al", "Ti", "Ti", "Ti", "Ti", "Ti", "Al", "Al", "Al", "Al", "Al", "H", "H", "H", "H", "H", "H", "H", "H", "H", "H", "C", "C", "C", "C", "C", "C", "C", "C", "C", "C", "C", "C", "C", "C", "C", "C", "C", "C", "C", "C", "C", "C", "C", "C", "C", "C", "C", "C", "C", "C", "C", "C", "C", "C", "C", "C", "C", "C", "C", "C", "C", "C", "C", "C", "C", "C", "C", "C", "C", "C", "C", "C", "C", "C", "C", "C", "C", "C", "C", "C", "C", "C", "C", "C", "C", "C", "C", "C", "C", "C", "C", "C", "C", "C", "C", "C", "C", "C", "C", "C", "C", "C", "C", "C", "C", "C", "C", "C", "C", "C", "C", "C", "C", "C", "C", "C", "C", "C", "C", "C", "C", "C", "C", "C", "C", "C", "C", "C", "C", "C", "C", "C", "C", "C", "C", "C", "C", "C", "C", "C", "C", "C", "C", "C", "C", "C", "C", "C", "C", "C", "C", "C", "C", "C", "C", "C", "C", "C", "C", "C", "C", "C", "C", "C", "C", "C", "C", "C", "C", "C", "C", "C", "C", "C", "C", "C", "C", "C", "C", "C", "C", "C", "C", "C", "C", "C", "C", "C", "C", "C", "C", "C", "C", "C", "C", "C", "C", "C", "C", "C", "C", "C", "C", "C", "C", "C", "C", "C", "C", "C", "C", "C", "C", "C", "C", "C", "C", "C", "C", "C", "H", "H", "H", "H", "H", "H", "H", "H", "H", "H", "Al", "Al", "Al", "Al", "Al", "Ti", "Ti", "Ti", "Ti", "Ti", "Al", "Al", "Al", "Al", "Al", "Ti", "Ti", "Ti", "Ti", "Ti", "Al", "Al", "Al", "Al", "Al", "Ti", "Ti", "Ti", "Ti", "Ti"], "cartesian_positions_angstrom": [[-4.127, 3.633, -17.388], [-0.099, 0.144, -17.387], [-2.113, 1.889, -17.388], [-4.883, -1.164, -17.388], [-6.897, 0.58, -17.387], [-2.493, -0.506, -15.928], [-1.738, 4.29, -15.927], [-4.507, 1.238, -15.928], [-7.276, -1.816, -15.928], [-6.521, 2.98, -15.926], [-4.129, 3.639, -14.623], [-4.884, -1.159, -14.623], [-2.115, 1.892, -14.62], [-6.898, 0.583, -14.62], [-0.101, 0.147, -14.618], [-2.509, 4.359, -11.604], [-6.286, -2.177, -11.6], [-2.51, -0.004, -11.603], [-6.286, 2.185, -11.603], [-1.251, 2.179, -11.596], [-5.028, 0.006, -11.604], [-3.776, 2.18, -11.603], [-7.546, -0.006, -11.597], [-7.546, -4.363, -11.594], [-3.772, -2.177, -11.601], [-2.515, 4.361, -10.502], [-6.29, -2.176, -10.499], [-1.257, 2.179, -10.496], [-6.287, 2.18, -10.501], [-2.516, -0.003, -10.502], [-3.776, 2.181, -10.503], [-5.031, 0.003, -10.504], [-7.549, -0.002, -10.496], [-8.807, 2.182, -10.493], [-5.034, 4.362, -10.501], [-2.516, 2.906, -10.014], [-6.29, 0.727, -10.016], [-3.773, 0.728, -10.015], [-6.286, -3.632, -10.018], [-1.258, 0.725, -10.014], [-5.031, 2.91, -10.014], [-5.031, -1.45, -10.014], [-3.775, 5.085, -10.016], [-7.551, -1.455, -10.014], [-1.255, 5.087, -10.014], [-6.292, 0.725, -8.472], [-2.516, 2.908, -8.468], [-5.036, 2.905, -8.468], [-3.776, 0.725, -8.47], [-6.289, -3.634, -8.472], [-1.257, 0.727, -8.467], [-2.514, -1.454, -8.471], [-1.256, 5.089, -8.468], [-7.554, -1.455, -8.469], [-5.038, -1.452, -8.468], [-1.257, 3.635, -7.954], [-5.034, -2.906, -7.956], [-7.549, 1.454, -7.954], [-6.296, -0.728, -7.953], [-3.776, 3.633, -7.957], [-1.257, -0.727, -7.954], [-5.035, 1.452, -7.956], [-7.548, -2.909, -7.956], [-3.774, -0.729, -7.957], [-2.518, 1.453, -7.957], [-7.559, 1.452, -6.414], [-7.554, -2.902, -6.416], [-1.264, 3.632, -6.414], [-6.292, -0.722, -6.413], [-5.037, 1.457, -6.416], [-3.78, -0.73, -6.416], [-2.518, 5.818, -6.414], [-3.776, 3.638, -6.417], [-5.036, -2.908, -6.417], [-2.521, 1.452, -6.417], [-2.519, 4.364, -5.902], [-0.002, 0.005, -5.903], [-5.034, 0.004, -5.902], [-3.778, -2.183, -5.902], [-1.264, 2.178, -5.901], [-7.557, -0.004, -5.902], [-2.521, -0.002, -5.903], [-6.293, -2.177, -5.905], [-3.777, 2.184, -5.906], [-6.299, 2.179, -5.903], [-2.516, 4.365, -4.362], [-5.041, -0.003, -4.361], [-0.004, 0.002, -4.363], [-3.776, -2.176, -4.362], [-1.262, 2.181, -4.36], [-6.299, -2.178, -4.364], [-7.555, 0.003, -4.36], [-2.522, 0.002, -4.361], [-3.781, 2.183, -4.364], [-6.295, 2.183, -4.361], [-5.038, -1.457, -3.85], [-6.296, 0.73, -3.85], [-2.517, -1.452, -3.85], [-3.782, 0.729, -3.852], [-5.037, 2.912, -3.851], [-1.262, 0.728, -3.85], [-2.521, 2.91, -3.852], [-6.297, -3.632, -3.852], [-7.557, -1.452, -3.851], [-1.259, 5.091, -3.849], [-5.036, -1.454, -2.313], [-6.294, 0.727, -2.313], [-2.518, -1.454, -2.313], [-3.777, 0.727, -2.313], [-5.036, 2.907, -2.313], [-1.259, 0.727, -2.313], [-2.518, 2.907, -2.313], [-6.294, -3.634, -2.313], [-7.553, -1.454, -2.313], [-1.259, 5.088, -2.313], [-3.777, -0.727, -1.799], [-5.036, 1.454, -1.799], [-1.259, -0.727, -1.799], [-2.518, 1.454, -1.799], [-3.777, 3.634, -1.799], [-7.553, -2.907, -1.799], [-1.259, 3.634, -1.799], [-5.036, -2.907, -1.799], [-6.294, -0.727, -1.799], [-7.553, 1.454, -1.799], [-3.777, -0.727, -0.257], [-5.036, 1.454, -0.257], [-1.259, -0.727, -0.257], [-2.518, 1.454, -0.257], [-3.777, 3.634, -0.257], [-7.553, -2.907, -0.257], [-1.259, 3.634, -0.257], [-5.036, -2.907, -0.257], [-6.294, -0.727, -0.257], [-7.553, 1.454, -0.257], [-2.518, 0.0, 0.257], [-3.777, 2.18, 0.257], [-7.553, -4.361, 0.257], [-1.259, 2.18, 0.257], [-2.518, 4.361, 0.257], [-6.294, -2.18, 0.257], [-7.553, 0.0, 0.257], [-3.777, -2.18, 0.257], [-5.036, 0.0, 0.257], [-6.294, 2.18, 0.257], [-2.518, 0.0, 1.799], [-3.777, 2.18, 1.799], [-7.553, -4.361, 1.799], [-1.259, 2.18, 1.799], [-2.518, 4.361, 1.799], [-6.294, -2.18, 1.799], [-7.553, 0.0, 1.799], [-3.777, -2.18, 1.799], [-5.036, 0.0, 1.799], [-6.294, 2.18, 1.799], [-1.259, 0.727, 2.313], [-2.518, 2.907, 2.313], [-6.294, -3.634, 2.313], [-7.553, -1.454, 2.313], [-1.259, 5.088, 2.313], [-5.036, -1.454, 2.313], [-6.294, 0.727, 2.313], [-2.518, -1.454, 2.313], [-3.777, 0.727, 2.313], [-5.036, 2.907, 2.313], [-1.26, 0.726, 3.85], [-2.52, 2.911, 3.851], [-6.298, -3.635, 3.851], [-7.554, -1.452, 3.851], [-1.26, 5.088, 3.851], [-5.035, -1.454, 3.852], [-6.296, 0.727, 3.85], [-2.518, -1.454, 3.851], [-3.775, 0.725, 3.852], [-5.036, 2.908, 3.851], [-1.26, -0.727, 4.364], [-6.297, 3.632, 4.365], [-7.556, -2.906, 4.363], [-5.036, 1.452, 4.362], [-6.294, -0.726, 4.364], [-1.26, 3.634, 4.366], [-7.554, 1.454, 4.366], [-2.517, 1.456, 4.365], [-3.776, -0.728, 4.367], [-3.779, 3.636, 4.368], [-6.294, 3.629, 5.908], [-1.261, -0.724, 5.906], [-6.296, -0.729, 5.905], [-5.036, 1.451, 5.905], [-7.553, -2.906, 5.906], [-1.26, 3.632, 5.908], [-3.778, 3.631, 5.91], [-2.521, 1.453, 5.908], [-7.553, 1.451, 5.908], [-3.78, -0.73, 5.909], [-3.779, 2.178, 6.425], [-6.294, 2.176, 6.423], [-1.261, 2.177, 6.421], [-3.778, -2.183, 6.424], [-6.293, -2.182, 6.422], [-8.811, 2.181, 6.422], [-5.038, -0.002, 6.422], [-2.522, -0.001, 6.421], [-7.554, -0.002, 6.422], [-2.519, 4.362, 6.42], [-3.778, 2.178, 7.969], [-5.033, 4.36, 7.969], [-1.258, 2.183, 7.965], [-6.297, 2.178, 7.967], [-7.553, 0.002, 7.965], [-2.517, 0.002, 7.966], [-6.293, -2.182, 7.967], [-7.555, -4.358, 7.966], [-2.516, 4.362, 7.964], [-5.036, -0.001, 7.967], [-5.034, -1.455, 8.454], [-7.55, -1.452, 8.448], [-5.039, 2.904, 8.452], [-7.553, 2.906, 8.452], [-6.294, 0.726, 8.456], [-1.258, 5.09, 8.449], [-1.26, 0.73, 8.454], [-3.777, 0.725, 8.456], [-3.774, 5.09, 8.454], [-2.519, 2.908, 8.451], [-5.026, -1.463, 9.556], [-7.548, -1.454, 9.548], [-5.04, 2.903, 9.553], [-7.555, 2.905, 9.553], [-6.292, 0.718, 9.557], [-1.258, 5.093, 9.549], [-3.777, 0.726, 9.556], [-1.255, 0.731, 9.555], [-3.772, 5.091, 9.555], [-2.52, 2.905, 9.553], [-5.445, 2.663, 12.463], [-3.43, 0.917, 12.464], [-6.203, -2.134, 12.476], [-1.416, -0.828, 12.476], [-8.215, -0.392, 12.482], [-3.809, -1.483, 13.777], [-7.836, 2.007, 13.778], [-5.822, 0.263, 13.779], [-3.055, 3.312, 13.779], [-1.041, 1.568, 13.78], [-5.442, 2.658, 15.237], [-3.428, 0.913, 15.238], [-6.198, -2.138, 15.239], [-1.414, -0.832, 15.24], [-8.212, -0.395, 15.241], [-3.048, 3.31, 16.672], [-3.803, -1.487, 16.672], [-7.831, 2.003, 16.672], [-5.817, 0.259, 16.672], [-1.034, 1.565, 16.672], [-3.426, 0.912, 18.083], [-5.44, 2.657, 18.083], [-8.209, -0.396, 18.083], [-6.195, -2.14, 18.083], [-1.411, -0.832, 18.083], [-3.047, 3.311, 19.494], [-3.802, -1.486, 19.495], [-7.831, 2.002, 19.494], [-5.817, 0.258, 19.495], [-1.033, 1.566, 19.495]]}, "structure_relaxed_in_r2scan": {"lattice_angstrom": [[-1.259, 6.541, 0.0], [-7.553, -4.361, 0.0], [-3.328, 0.768, 38.373]], "species": ["Al", "Al", "Al", "Al", "Al", "Ti", "Ti", "Ti", "Ti", "Ti", "Al", "Al", "Al", "Al", "Al", "H", "H", "H", "H", "H", "H", "H", "H", "H", "H", "C", "C", "C", "C", "C", "C", "C", "C", "C", "C", "C", "C", "C", "C", "C", "C", "C", "C", "C", "C", "C", "C", "C", "C", "C", "C", "C", "C", "C", "C", "C", "C", "C", "C", "C", "C", "C", "C", "C", "C", "C", "C", "C", "C", "C", "C", "C", "C", "C", "C", "C", "C", "C", "C", "C", "C", "C", "C", "C", "C", "C", "C", "C", "C", "C", "C", "C", "C", "C", "C", "C", "C", "C", "C", "C", "C", "C", "C", "C", "C", "C", "C", "C", "C", "C", "C", "C", "C", "C", "C", "C", "C", "C", "C", "C", "C", "C", "C", "C", "C", "C", "C", "C", "C", "C", "C", "C", "C", "C", "C", "C", "C", "C", "C", "C", "C", "C", "C", "C", "C", "C", "C", "C", "C", "C", "C", "C", "C", "C", "C", "C", "C", "C", "C", "C", "C", "C", "C", "C", "C", "C", "C", "C", "C", "C", "C", "C", "C", "C", "C", "C", "C", "C", "C", "C", "C", "C", "C", "C", "C", "C", "C", "C", "C", "C", "C", "C", "C", "C", "C", "C", "C", "C", "C", "C", "C", "C", "C", "C", "C", "C", "C", "C", "C", "C", "C", "C", "C", "C", "C", "C", "C", "C", "C", "C", "C", "C", "C", "C", "C", "H", "H", "H", "H", "H", "H", "H", "H", "H", "H", "Al", "Al", "Al", "Al", "Al", "Ti", "Ti", "Ti", "Ti", "Ti", "Al", "Al", "Al", "Al", "Al", "Ti", "Ti", "Ti", "Ti", "Ti", "Al", "Al", "Al", "Al", "Al", "Ti", "Ti", "Ti", "Ti", "Ti"], "cartesian_positions_angstrom": [[-4.128, 3.635, -17.394], [-0.099, 0.146, -17.394], [-2.114, 1.89, -17.394], [-4.883, -1.163, -17.394], [-6.897, 0.581, -17.394], [-2.492, -0.506, -15.949], [-1.737, 4.29, -15.949], [-4.506, 1.238, -15.95], [-7.276, -1.817, -15.949], [-6.521, 2.98, -15.948], [-4.128, 3.637, -14.643], [-4.884, -1.161, -14.644], [-2.114, 1.892, -14.641], [-6.898, 0.582, -14.642], [-0.1, 0.146, -14.64], [-2.518, 4.363, -11.617], [-6.297, -2.181, -11.617], [-2.52, -0.0, -11.617], [-6.295, 2.182, -11.616], [-1.258, 2.182, -11.616], [-5.036, 0.003, -11.615], [-3.779, 2.179, -11.616], [-7.557, -0.001, -11.616], [-7.555, -4.361, -11.616], [-3.778, -2.18, -11.615], [-2.519, 4.362, -10.514], [-6.296, -2.18, -10.514], [-1.26, 2.181, -10.511], [-6.296, 2.181, -10.513], [-2.519, 0.001, -10.514], [-3.778, 2.182, -10.512], [-5.036, 0.0, -10.511], [-7.554, 0.001, -10.512], [-8.813, 2.181, -10.511], [-5.036, 4.361, -10.511], [-2.519, 2.908, -10.027], [-6.296, 0.728, -10.027], [-3.777, 0.728, -10.026], [-6.296, -3.633, -10.026], [-1.26, 0.727, -10.027], [-5.037, 2.907, -10.026], [-5.037, -1.454, -10.027], [-3.778, 5.088, -10.027], [-7.554, -1.453, -10.026], [-1.26, 5.088, -10.027], [-6.295, 0.727, -8.478], [-2.518, 2.908, -8.478], [-5.036, 2.908, -8.478], [-3.777, 0.728, -8.478], [-6.296, -3.634, -8.477], [-1.259, 0.727, -8.478], [-2.519, -1.453, -8.478], [-1.26, 5.088, -8.478], [-7.554, -1.453, -8.478], [-5.036, -1.454, -8.478], [-1.259, 3.634, -7.965], [-5.036, -2.907, -7.965], [-7.554, 1.454, -7.965], [-6.295, -0.726, -7.966], [-3.778, 3.634, -7.965], [-1.26, -0.727, -7.965], [-5.036, 1.454, -7.965], [-7.554, -2.906, -7.964], [-3.778, -0.726, -7.965], [-2.518, 1.454, -7.965], [-7.553, 1.454, -6.423], [-7.553, -2.908, -6.422], [-1.26, 3.634, -6.422], [-6.296, -0.726, -6.423], [-5.035, 1.454, -6.423], [-3.777, -0.727, -6.423], [-2.518, 5.815, -6.423], [-3.777, 3.635, -6.423], [-5.036, -2.907, -6.422], [-2.518, 1.454, -6.423], [-2.518, 4.362, -5.909], [-0.0, -0.0, -5.909], [-5.036, 0.0, -5.91], [-3.777, -2.18, -5.91], [-1.259, 2.18, -5.91], [-7.554, 0.0, -5.909], [-2.518, -0.0, -5.909], [-6.295, -2.18, -5.909], [-3.777, 2.181, -5.909], [-6.294, 2.18, -5.909], [-2.52, 4.361, -4.368], [-5.036, 0.001, -4.369], [-0.0, -0.001, -4.368], [-3.778, -2.181, -4.368], [-1.258, 2.181, -4.368], [-6.294, -2.18, -4.367], [-7.554, 0.001, -4.368], [-2.517, -0.0, -4.368], [-3.777, 2.18, -4.368], [-6.295, 2.18, -4.368], [-5.036, -1.452, -3.855], [-6.295, 0.727, -3.855], [-2.52, -1.453, -3.854], [-3.776, 0.726, -3.855], [-5.036, 2.907, -3.855], [-1.259, 0.728, -3.855], [-2.518, 2.907, -3.855], [-6.295, -3.634, -3.855], [-7.553, -1.453, -3.855], [-1.261, 5.087, -3.855], [-5.036, -1.454, -2.313], [-6.294, 0.727, -2.313], [-2.518, -1.454, -2.313], [-3.777, 0.727, -2.313], [-5.036, 2.907, -2.313], [-1.259, 0.727, -2.313], [-2.518, 2.907, -2.313], [-6.294, -3.634, -2.313], [-7.553, -1.454, -2.313], [-1.259, 5.088, -2.313], [-3.777, -0.727, -1.799], [-5.036, 1.454, -1.799], [-1.259, -0.727, -1.799], [-2.518, 1.454, -1.799], [-3.777, 3.634, -1.799], [-7.553, -2.907, -1.799], [-1.259, 3.634, -1.799], [-5.036, -2.907, -1.799], [-6.294, -0.727, -1.799], [-7.553, 1.454, -1.799], [-3.777, -0.727, -0.257], [-5.036, 1.454, -0.257], [-1.259, -0.727, -0.257], [-2.518, 1.454, -0.257], [-3.777, 3.634, -0.257], [-7.553, -2.907, -0.257], [-1.259, 3.634, -0.257], [-5.036, -2.907, -0.257], [-6.294, -0.727, -0.257], [-7.553, 1.454, -0.257], [-2.518, 0.0, 0.257], [-3.777, 2.18, 0.257], [-7.553, -4.361, 0.257], [-1.259, 2.18, 0.257], [-2.518, 4.361, 0.257], [-6.294, -2.18, 0.257], [-7.553, 0.0, 0.257], [-3.777, -2.18, 0.257], [-5.036, 0.0, 0.257], [-6.294, 2.18, 0.257], [-2.518, 0.0, 1.799], [-3.777, 2.18, 1.799], [-7.553, -4.361, 1.799], [-1.259, 2.18, 1.799], [-2.518, 4.361, 1.799], [-6.294, -2.18, 1.799], [-7.553, 0.0, 1.799], [-3.777, -2.18, 1.799], [-5.036, 0.0, 1.799], [-6.294, 2.18, 1.799], [-1.259, 0.727, 2.313], [-2.518, 2.907, 2.313], [-6.294, -3.634, 2.313], [-7.553, -1.454, 2.313], [-1.259, 5.088, 2.313], [-5.036, -1.454, 2.313], [-6.294, 0.727, 2.313], [-2.518, -1.454, 2.313], [-3.777, 0.727, 2.313], [-5.036, 2.907, 2.313], [-1.258, 0.727, 3.854], [-2.517, 2.906, 3.854], [-6.293, -3.634, 3.854], [-7.553, -1.454, 3.854], [-1.258, 5.088, 3.854], [-5.036, -1.453, 3.854], [-6.294, 0.727, 3.854], [-2.517, -1.454, 3.854], [-3.777, 0.727, 3.854], [-5.035, 2.907, 3.854], [-1.259, -0.726, 4.368], [-6.294, 3.634, 4.368], [-7.553, -2.908, 4.368], [-5.036, 1.454, 4.369], [-6.294, -0.727, 4.368], [-1.258, 3.634, 4.368], [-7.553, 1.454, 4.368], [-2.518, 1.453, 4.368], [-3.776, -0.727, 4.368], [-3.776, 3.634, 4.367], [-6.294, 3.634, 5.91], [-1.258, -0.728, 5.909], [-6.293, -0.726, 5.91], [-5.035, 1.454, 5.911], [-7.553, -2.908, 5.91], [-1.258, 3.634, 5.91], [-3.776, 3.634, 5.909], [-2.517, 1.453, 5.91], [-7.553, 1.453, 5.91], [-3.776, -0.727, 5.909], [-3.776, 2.18, 6.422], [-6.295, 2.18, 6.423], [-1.258, 2.18, 6.423], [-3.776, -2.181, 6.422], [-6.294, -2.18, 6.423], [-8.812, 2.179, 6.423], [-5.034, 0.0, 6.423], [-2.517, -0.001, 6.423], [-7.553, -0.0, 6.423], [-2.517, 4.36, 6.424], [-3.776, 2.181, 7.971], [-5.036, 4.361, 7.971], [-1.259, 2.179, 7.972], [-6.294, 2.181, 7.972], [-7.552, -0.001, 7.972], [-2.516, -0.001, 7.972], [-6.295, -2.181, 7.972], [-7.552, -4.362, 7.971], [-2.517, 4.36, 7.972], [-5.035, 0.0, 7.971], [-5.036, -1.454, 8.458], [-7.554, -1.454, 8.458], [-5.035, 2.908, 8.456], [-7.553, 2.907, 8.458], [-6.294, 0.727, 8.459], [-1.258, 5.086, 8.457], [-1.257, 0.725, 8.458], [-3.776, 0.727, 8.454], [-3.776, 5.086, 8.458], [-2.517, 2.906, 8.46], [-5.034, -1.451, 9.561], [-7.554, -1.456, 9.562], [-5.032, 2.91, 9.561], [-7.554, 2.904, 9.562], [-6.294, 0.727, 9.562], [-1.257, 5.088, 9.561], [-3.778, 0.725, 9.56], [-1.256, 0.728, 9.562], [-3.779, 5.084, 9.562], [-2.517, 2.907, 9.563], [-5.443, 2.661, 12.531], [-3.429, 0.915, 12.531], [-6.2, -2.136, 12.538], [-1.414, -0.831, 12.538], [-8.213, -0.393, 12.541], [-3.807, -1.484, 13.842], [-7.834, 2.007, 13.841], [-5.819, 0.264, 13.842], [-3.054, 3.31, 13.842], [-1.04, 1.566, 13.842], [-5.442, 2.659, 15.286], [-3.428, 0.913, 15.286], [-6.198, -2.138, 15.287], [-1.414, -0.832, 15.287], [-8.212, -0.394, 15.288], [-3.05, 3.31, 16.726], [-3.804, -1.486, 16.727], [-7.832, 2.004, 16.726], [-5.818, 0.26, 16.726], [-1.035, 1.566, 16.726], [-3.427, 0.913, 18.132], [-5.441, 2.658, 18.132], [-8.21, -0.395, 18.132], [-6.196, -2.139, 18.132], [-1.412, -0.832, 18.132], [-3.049, 3.311, 19.538], [-3.804, -1.485, 19.538], [-7.833, 2.003, 19.538], [-5.818, 0.259, 19.538], [-1.035, 1.567, 19.538]]}}, {"contact_face": "(111)", "contact_strains_percent": [3.4, 1.9], "area_angstrom2": 43.9, "formula": "C176H16Al18Ti18", "electron_barrier_eV": 4.77, "hole_barrier_eV": 0.53, "interface_energy_J_per_m2": 0.81, "k_mesh": [6, 4, 1], "largest_force_eV_per_angstrom": 0.053, "relaxation_settled": true, "thickest_mixed_layer_angstrom": 0.0, "contact_atoms": 36, "contact_atoms_over_3.6_angstrom_from_the_semiconductors": 36, "structure_from_the_learned_potential": {"lattice_angstrom": [[5.035, 0.0, 0.0], [0.0, 8.722, 0.0], [-0.702, -3.713, 41.161]], "species": ["Al", "Al", "Al", "Ti", "Ti", "Ti", "Ti", "Ti", "Ti", "Al", "Al", "Al", "H", "H", "H", "H", "H", "H", "H", "H", "C", "C", "C", "C", "C", "C", "C", "C", "C", "C", "C", "C", "C", "C", "C", "C", "C", "C", "C", "C", "C", "C", "C", "C", "C", "C", "C", "C", "C", "C", "C", "C", "C", "C", "C", "C", "C", "C", "C", "C", "C", "C", "C", "C", "C", "C", "C", "C", "C", "C", "C", "C", "C", "C", "C", "C", "C", "C", "C", "C", "C", "C", "C", "C", "C", "C", "C", "C", "C", "C", "C", "C", "C", "C", "C", "C", "C", "C", "C", "C", "C", "C", "C", "C", "C", "C", "C", "C", "C", "C", "C", "C", "C", "C", "C", "C", "C", "C", "C", "C", "C", "C", "C", "C", "C", "C", "C", "C", "C", "C", "C", "C", "C", "C", "C", "C", "C", "C", "C", "C", "C", "C", "C", "C", "C", "C", "C", "C", "C", "C", "C", "C", "C", "C", "C", "C", "C", "C", "C", "C", "C", "C", "C", "C", "C", "C", "C", "C", "C", "C", "C", "C", "C", "C", "C", "C", "C", "C", "C", "C", "C", "C", "C", "C", "C", "C", "C", "C", "C", "C", "C", "C", "C", "C", "C", "C", "H", "H", "H", "H", "H", "H", "H", "H", "Al", "Al", "Al", "Ti", "Ti", "Ti", "Ti", "Ti", "Ti", "Al", "Al", "Al", "Al", "Al", "Al", "Ti", "Ti", "Ti", "Al", "Al", "Al", "Ti", "Ti", "Ti"], "cartesian_positions_angstrom": [[2.177, 0.775, -17.114], [2.178, 3.69, -17.114], [2.181, 6.594, -17.11], [4.694, 2.231, -17.121], [4.703, 5.138, -17.117], [4.703, 8.045, -17.117], [1.284, 2.231, -14.903], [1.28, 8.041, -14.877], [1.28, 5.138, -14.878], [3.774, 6.59, -14.771], [3.773, 0.778, -14.771], [3.774, 3.681, -14.772], [1.254, 2.173, -11.607], [5.033, 4.377, -11.609], [5.026, 8.728, -11.605], [3.776, 2.176, -11.61], [2.524, -0.007, -11.6], [1.246, 6.529, -11.596], [3.77, 6.546, -11.597], [2.521, 4.345, -11.608], [3.778, 2.18, -10.509], [5.031, 4.362, -10.507], [5.031, 8.722, -10.504], [1.258, 2.176, -10.503], [3.769, 6.543, -10.497], [2.515, 8.717, -10.499], [1.254, 6.537, -10.493], [2.513, 4.358, -10.507], [1.256, 0.723, -10.016], [2.51, 7.266, -10.009], [5.037, 2.908, -10.02], [2.517, 2.905, -10.024], [3.77, 5.086, -10.022], [3.772, 0.728, -10.016], [5.03, 7.268, -10.016], [1.256, 5.082, -10.021], [2.515, 2.903, -8.478], [-0.003, 2.902, -8.477], [1.256, 0.729, -8.47], [5.034, 7.274, -8.469], [3.77, 5.078, -8.477], [1.256, 5.083, -8.476], [3.773, 0.727, -8.468], [2.51, 7.269, -8.464], [3.774, 3.626, -7.963], [1.255, 3.629, -7.966], [5.031, 1.453, -7.953], [2.515, 1.454, -7.96], [2.515, 5.811, -7.964], [5.03, 5.811, -7.966], [3.77, 7.994, -7.957], [1.256, 8.0, -7.953], [3.772, 3.627, -6.424], [1.257, 3.631, -6.422], [2.514, 1.452, -6.419], [-0.002, 1.452, -6.414], [2.518, 5.809, -6.419], [5.034, 5.814, -6.423], [3.774, 7.999, -6.416], [1.25, 7.999, -6.415], [1.255, 2.178, -5.902], [3.774, 2.176, -5.902], [5.03, 4.358, -5.911], [2.516, 4.353, -5.908], [2.51, -0.003, -5.9], [5.03, 0.002, -5.9], [3.776, 6.544, -5.908], [1.257, 6.544, -5.906], [1.262, 2.18, -4.362], [-0.002, 4.353, -4.368], [3.772, 2.177, -4.362], [2.51, 0.003, -4.362], [2.513, 4.36, -4.373], [3.777, 6.538, -4.367], [1.258, 6.543, -4.366], [-0.004, 0.001, -4.364], [3.771, 5.081, -3.854], [1.257, 5.087, -3.857], [-0.0, 7.269, -3.851], [3.77, 0.721, -3.854], [2.518, 7.271, -3.857], [1.255, 0.724, -3.851], [-0.003, 2.9, -3.85], [2.519, 2.913, -3.85], [3.777, 5.088, -2.313], [1.259, 5.088, -2.313], [0.0, 7.268, -2.313], [3.777, 0.727, -2.313], [2.518, 7.268, -2.313], [1.259, 0.727, -2.313], [0.0, 2.907, -2.313], [2.518, 2.907, -2.313], [0.0, 5.814, -1.799], [2.518, 5.814, -1.799], [1.259, 7.995, -1.799], [0.0, 1.454, -1.799], [3.777, 7.995, -1.799], [2.518, 1.454, -1.799], [1.259, 3.634, -1.799], [3.777, 3.634, -1.799], [0.0, 5.814, -0.257], [2.518, 5.814, -0.257], [1.259, 7.995, -0.257], [0.0, 1.454, -0.257], [3.777, 7.995, -0.257], [2.518, 1.454, -0.257], [1.259, 3.634, -0.257], [3.777, 3.634, -0.257], [1.259, 6.541, 0.257], [3.777, 6.541, 0.257], [2.518, 8.722, 0.257], [1.259, 2.18, 0.257], [0.0, 0.0, 0.257], [3.777, 2.18, 0.257], [2.518, 4.361, 0.257], [0.0, 4.361, 0.257], [1.259, 6.541, 1.799], [3.777, 6.541, 1.799], [2.518, 8.722, 1.799], [1.259, 2.18, 1.799], [0.0, 0.0, 1.799], [3.777, 2.18, 1.799], [2.518, 4.361, 1.799], [0.0, 4.361, 1.799], [2.518, 7.268, 2.313], [0.0, 7.268, 2.313], [3.777, 0.727, 2.313], [2.518, 2.907, 2.313], [1.259, 0.727, 2.313], [0.0, 2.907, 2.313], [3.777, 5.088, 2.313], [1.259, 5.088, 2.313], [2.514, 7.268, 3.852], [-0.0, 7.267, 3.854], [3.772, 0.726, 3.854], [2.515, 2.906, 3.858], [1.26, 0.726, 3.853], [-0.003, 2.906, 3.852], [3.774, 5.083, 3.851], [1.26, 5.086, 3.853], [1.256, 3.633, 4.364], [2.516, 1.453, 4.364], [5.034, 1.451, 4.366], [1.256, 7.995, 4.365], [3.775, 7.992, 4.365], [3.775, 3.632, 4.365], [2.519, 5.814, 4.365], [-0.003, 5.812, 4.363], [1.253, 3.632, 5.902], [-0.003, 1.453, 5.903], [2.514, 1.45, 5.903], [2.516, 5.81, 5.903], [3.774, 7.994, 5.905], [3.777, 3.632, 5.902], [1.257, 7.993, 5.904], [5.033, 5.81, 5.903], [1.254, 2.178, 6.414], [5.032, 4.358, 6.42], [2.515, 4.356, 6.417], [3.775, 2.178, 6.416], [1.258, 6.539, 6.419], [5.034, 0.002, 6.416], [2.515, 8.719, 6.42], [3.773, 6.539, 6.419], [1.255, 2.176, 7.956], [2.515, 4.358, 7.959], [5.032, 4.357, 7.96], [2.516, 8.719, 7.958], [1.257, 6.538, 7.962], [3.773, 2.179, 7.959], [3.774, 6.539, 7.962], [5.032, -0.004, 7.96], [3.772, 0.726, 8.469], [2.515, 7.268, 8.473], [1.257, 5.084, 8.471], [3.772, 5.085, 8.473], [2.514, 2.904, 8.466], [1.258, 0.722, 8.473], [5.033, 7.265, 8.472], [-0.004, 2.902, 8.472], [3.774, 0.724, 10.016], [5.032, 7.268, 10.017], [1.254, 5.084, 10.016], [2.516, 7.264, 10.018], [3.774, 5.086, 10.016], [5.028, 2.904, 10.016], [1.254, 0.724, 10.018], [2.514, 2.903, 10.014], [2.515, 1.449, 10.499], [1.254, 3.629, 10.496], [2.514, 5.811, 10.497], [3.77, 3.632, 10.495], [1.256, 7.992, 10.502], [3.774, 7.992, 10.5], [5.031, 1.45, 10.497], [5.031, 5.815, 10.499], [1.258, 3.624, 11.597], [2.522, 1.455, 11.602], [3.769, 3.627, 11.596], [1.248, 7.997, 11.602], [3.778, 7.992, 11.601], [-0.006, 1.441, 11.597], [2.52, 5.818, 11.599], [5.038, 5.814, 11.599], [0.035, 2.875, 14.831], [0.036, -0.03, 14.833], [0.035, 5.783, 14.835], [2.526, 7.234, 14.94], [2.526, 4.334, 14.94], [2.523, 1.424, 14.96], [4.151, 4.332, 17.175], [4.151, 7.24, 17.175], [4.16, 1.425, 17.179], [1.633, 5.787, 17.167], [1.636, -0.031, 17.169], [1.636, 2.884, 17.169], [3.26, -0.026, 19.466], [3.26, 2.881, 19.467], [3.258, 5.788, 19.466], [0.747, 1.425, 19.463], [0.745, 4.332, 19.461], [0.745, 7.239, 19.46], [4.888, -0.027, 21.752], [4.889, 2.881, 21.753], [4.887, 5.788, 21.751], [2.371, 1.425, 21.762], [2.371, 4.332, 21.761], [2.369, 7.239, 21.759]]}, "structure_relaxed_in_r2scan": {"lattice_angstrom": [[5.035, 0.0, 0.0], [0.0, 8.722, 0.0], [-0.738, -3.713, 41.095]], "species": ["Al", "Al", "Al", "Ti", "Ti", "Ti", "Ti", "Ti", "Ti", "Al", "Al", "Al", "H", "H", "H", "H", "H", "H", "H", "H", "C", "C", "C", "C", "C", "C", "C", "C", "C", "C", "C", "C", "C", "C", "C", "C", "C", "C", "C", "C", "C", "C", "C", "C", "C", "C", "C", "C", "C", "C", "C", "C", "C", "C", "C", "C", "C", "C", "C", "C", "C", "C", "C", "C", "C", "C", "C", "C", "C", "C", "C", "C", "C", "C", "C", "C", "C", "C", "C", "C", "C", "C", "C", "C", "C", "C", "C", "C", "C", "C", "C", "C", "C", "C", "C", "C", "C", "C", "C", "C", "C", "C", "C", "C", "C", "C", "C", "C", "C", "C", "C", "C", "C", "C", "C", "C", "C", "C", "C", "C", "C", "C", "C", "C", "C", "C", "C", "C", "C", "C", "C", "C", "C", "C", "C", "C", "C", "C", "C", "C", "C", "C", "C", "C", "C", "C", "C", "C", "C", "C", "C", "C", "C", "C", "C", "C", "C", "C", "C", "C", "C", "C", "C", "C", "C", "C", "C", "C", "C", "C", "C", "C", "C", "C", "C", "C", "C", "C", "C", "C", "C", "C", "C", "C", "C", "C", "C", "C", "C", "C", "C", "C", "C", "C", "C", "C", "H", "H", "H", "H", "H", "H", "H", "H", "Al", "Al", "Al", "Ti", "Ti", "Ti", "Ti", "Ti", "Ti", "Al", "Al", "Al", "Al", "Al", "Al", "Ti", "Ti", "Ti", "Al", "Al", "Al", "Ti", "Ti", "Ti"], "cartesian_positions_angstrom": [[2.188, 0.776, -17.086], [2.188, 3.686, -17.086], [2.188, 6.592, -17.086], [4.705, 2.231, -17.105], [4.708, 5.139, -17.106], [4.708, 8.045, -17.105], [1.27, 2.231, -14.877], [1.269, 8.045, -14.874], [1.269, 5.14, -14.875], [3.759, 6.592, -14.775], [3.759, 0.778, -14.776], [3.759, 3.685, -14.776], [1.258, 2.181, -11.62], [5.034, 4.362, -11.618], [5.034, 8.721, -11.619], [3.776, 2.182, -11.617], [2.52, -0.0, -11.619], [1.258, 6.541, -11.62], [3.776, 6.541, -11.618], [2.521, 4.361, -11.618], [3.776, 2.18, -10.515], [5.036, 4.362, -10.513], [5.036, 8.721, -10.514], [1.259, 2.181, -10.513], [3.777, 6.541, -10.516], [2.518, 8.721, -10.515], [1.258, 6.542, -10.514], [2.518, 4.362, -10.514], [1.259, 0.726, -10.03], [2.518, 7.268, -10.029], [5.035, 2.909, -10.029], [2.518, 2.908, -10.028], [3.777, 5.089, -10.027], [3.777, 0.727, -10.028], [5.035, 7.268, -10.028], [1.259, 5.088, -10.029], [2.518, 2.908, -8.478], [0.001, 2.907, -8.478], [1.259, 0.728, -8.479], [5.036, 7.268, -8.478], [3.777, 5.088, -8.478], [1.258, 5.089, -8.478], [3.776, 0.727, -8.479], [2.518, 7.268, -8.48], [3.777, 3.635, -7.966], [1.259, 3.635, -7.966], [5.035, 1.454, -7.967], [2.518, 1.454, -7.966], [2.518, 5.815, -7.966], [5.036, 5.816, -7.966], [3.777, 7.995, -7.967], [1.259, 7.995, -7.967], [3.777, 3.635, -6.422], [1.26, 3.635, -6.423], [2.518, 1.454, -6.424], [0.0, 1.454, -6.424], [2.518, 5.815, -6.423], [5.036, 5.815, -6.423], [3.777, 7.995, -6.424], [1.26, 7.996, -6.424], [1.259, 2.181, -5.91], [3.777, 2.181, -5.91], [5.036, 4.362, -5.91], [2.518, 4.362, -5.909], [2.519, 0.001, -5.911], [5.036, 0.0, -5.91], [3.776, 6.542, -5.911], [1.259, 6.542, -5.91], [1.258, 2.181, -4.368], [0.001, 4.361, -4.368], [3.778, 2.181, -4.368], [2.519, 0.001, -4.368], [2.519, 4.361, -4.367], [3.776, 6.542, -4.368], [1.259, 6.542, -4.368], [0.001, 0.0, -4.368], [3.778, 5.088, -3.855], [1.26, 5.088, -3.854], [-0.0, 7.269, -3.855], [3.778, 0.728, -3.855], [2.518, 7.269, -3.854], [1.26, 0.727, -3.855], [0.0, 2.908, -3.854], [2.518, 2.907, -3.855], [3.777, 5.088, -2.313], [1.259, 5.088, -2.313], [0.0, 7.268, -2.313], [3.777, 0.727, -2.313], [2.518, 7.268, -2.313], [1.259, 0.727, -2.313], [0.0, 2.907, -2.313], [2.518, 2.907, -2.313], [0.0, 5.814, -1.799], [2.518, 5.814, -1.799], [1.259, 7.995, -1.799], [0.0, 1.454, -1.799], [3.777, 7.995, -1.799], [2.518, 1.454, -1.799], [1.259, 3.634, -1.799], [3.777, 3.634, -1.799], [0.0, 5.814, -0.257], [2.518, 5.814, -0.257], [1.259, 7.995, -0.257], [0.0, 1.454, -0.257], [3.777, 7.995, -0.257], [2.518, 1.454, -0.257], [1.259, 3.634, -0.257], [3.777, 3.634, -0.257], [1.259, 6.541, 0.257], [3.777, 6.541, 0.257], [2.518, 8.722, 0.257], [1.259, 2.18, 0.257], [0.0, 0.0, 0.257], [3.777, 2.18, 0.257], [2.518, 4.361, 0.257], [0.0, 4.361, 0.257], [1.259, 6.541, 1.799], [3.777, 6.541, 1.799], [2.518, 8.722, 1.799], [1.259, 2.18, 1.799], [0.0, 0.0, 1.799], [3.777, 2.18, 1.799], [2.518, 4.361, 1.799], [0.0, 4.361, 1.799], [2.518, 7.268, 2.313], [0.0, 7.268, 2.313], [3.777, 0.727, 2.313], [2.518, 2.907, 2.313], [1.259, 0.727, 2.313], [0.0, 2.907, 2.313], [3.777, 5.088, 2.313], [1.259, 5.088, 2.313], [2.518, 7.268, 3.855], [-0.0, 7.268, 3.855], [3.777, 0.727, 3.854], [2.518, 2.907, 3.854], [1.259, 0.727, 3.855], [0.0, 2.907, 3.855], [3.777, 5.088, 3.855], [1.259, 5.087, 3.855], [1.259, 3.634, 4.368], [2.518, 1.453, 4.369], [5.035, 1.454, 4.368], [1.259, 7.995, 4.368], [3.777, 7.995, 4.368], [3.777, 3.634, 4.368], [2.518, 5.814, 4.367], [0.0, 5.815, 4.368], [1.26, 3.634, 5.91], [0.0, 1.454, 5.91], [2.518, 1.454, 5.911], [2.518, 5.814, 5.91], [3.777, 7.995, 5.91], [3.776, 3.634, 5.91], [1.259, 7.994, 5.91], [5.036, 5.815, 5.91], [1.259, 2.18, 6.424], [5.036, 4.361, 6.423], [2.518, 4.361, 6.424], [3.777, 2.181, 6.424], [1.26, 6.541, 6.423], [5.036, -0.0, 6.424], [2.518, 8.722, 6.423], [3.776, 6.541, 6.424], [1.259, 2.18, 7.967], [2.518, 4.36, 7.967], [5.036, 4.361, 7.966], [2.518, 8.722, 7.966], [1.259, 6.541, 7.966], [3.776, 2.18, 7.966], [3.777, 6.541, 7.966], [5.035, -0.0, 7.967], [3.776, 0.727, 8.479], [2.518, 7.268, 8.478], [1.259, 5.087, 8.479], [3.777, 5.087, 8.479], [2.518, 2.907, 8.48], [1.259, 0.726, 8.479], [5.036, 7.268, 8.479], [0.0, 2.907, 8.479], [3.777, 0.727, 10.029], [5.036, 7.268, 10.028], [1.259, 5.088, 10.028], [2.518, 7.268, 10.029], [3.776, 5.087, 10.029], [5.036, 2.907, 10.028], [1.259, 0.726, 10.029], [2.518, 2.908, 10.031], [2.518, 1.453, 10.514], [1.259, 3.634, 10.515], [2.518, 5.815, 10.514], [3.777, 3.634, 10.515], [1.26, 7.994, 10.515], [3.777, 7.994, 10.515], [5.036, 1.454, 10.516], [5.035, 5.814, 10.515], [1.257, 3.634, 11.619], [2.517, 1.453, 11.621], [3.779, 3.634, 11.62], [1.258, 7.996, 11.618], [3.778, 7.995, 11.619], [0.001, 1.453, 11.618], [2.518, 5.815, 11.621], [5.036, 5.814, 11.617], [0.062, 2.879, 14.817], [0.062, -0.029, 14.817], [0.062, 5.786, 14.816], [2.552, 7.239, 14.918], [2.552, 4.333, 14.918], [2.55, 1.425, 14.92], [4.151, 4.333, 17.149], [4.151, 7.239, 17.15], [4.154, 1.425, 17.148], [1.635, 5.786, 17.13], [1.635, -0.029, 17.131], [1.635, 2.88, 17.131], [3.256, -0.028, 19.436], [3.256, 2.879, 19.436], [3.256, 5.786, 19.436], [0.744, 1.426, 19.421], [0.744, 4.332, 19.421], [0.744, 7.24, 19.421], [4.868, -0.028, 21.705], [4.868, 2.88, 21.705], [4.868, 5.786, 21.705], [2.345, 1.425, 21.72], [2.345, 4.333, 21.72], [2.345, 7.24, 21.72]]}}, {"contact_face": "(110)", "contact_strains_percent": [2.9, -6.6], "area_angstrom2": 54.9, "formula": "C200H20Al25Ti20", "electron_barrier_eV": 4.8, "hole_barrier_eV": 0.5, "interface_energy_J_per_m2": 0.64, "k_mesh": [6, 4, 1], "largest_force_eV_per_angstrom": 0.054, "relaxation_settled": true, "thickest_mixed_layer_angstrom": 0.0, "contact_atoms": 45, "contact_atoms_over_3.6_angstrom_from_the_semiconductors": 45, "structure_from_the_learned_potential": {"lattice_angstrom": [[-5.035, 0.0, 0.0], [-1.259, -10.902, 0.0], [0.382, 0.906, 38.738]], "species": ["Al", "Al", "Al", "Al", "Al", "Ti", "Ti", "Ti", "Ti", "Ti", "Al", "Al", "Al", "Al", "Al", "H", "H", "H", "H", "H", "H", "H", "H", "H", "H", "C", "C", "C", "C", "C", "C", "C", "C", "C", "C", "C", "C", "C", "C", "C", "C", "C", "C", "C", "C", "C", "C", "C", "C", "C", "C", "C", "C", "C", "C", "C", "C", "C", "C", "C", "C", "C", "C", "C", "C", "C", "C", "C", "C", "C", "C", "C", "C", "C", "C", "C", "C", "C", "C", "C", "C", "C", "C", "C", "C", "C", "C", "C", "C", "C", "C", "C", "C", "C", "C", "C", "C", "C", "C", "C", "C", "C", "C", "C", "C", "C", "C", "C", "C", "C", "C", "C", "C", "C", "C", "C", "C", "C", "C", "C", "C", "C", "C", "C", "C", "C", "C", "C", "C", "C", "C", "C", "C", "C", "C", "C", "C", "C", "C", "C", "C", "C", "C", "C", "C", "C", "C", "C", "C", "C", "C", "C", "C", "C", "C", "C", "C", "C", "C", "C", "C", "C", "C", "C", "C", "C", "C", "C", "C", "C", "C", "C", "C", "C", "C", "C", "C", "C", "C", "C", "C", "C", "C", "C", "C", "C", "C", "C", "C", "C", "C", "C", "C", "C", "C", "C", "C", "C", "C", "C", "C", "C", "C", "C", "C", "C", "C", "C", "C", "C", "C", "C", "C", "C", "C", "C", "C", "C", "C", "C", "C", "C", "C", "C", "C", "H", "H", "H", "H", "H", "H", "H", "H", "H", "H", "Al", "Al", "Al", "Al", "Al", "Ti", "Ti", "Ti", "Ti", "Ti", "Al", "Al", "Al", "Al", "Al", "Ti", "Ti", "Ti", "Ti", "Ti", "Al", "Al", "Al", "Al", "Al", "Ti", "Ti", "Ti", "Ti", "Ti"], "cartesian_positions_angstrom": [[-3.565, -6.353, -17.506], [-1.802, -8.534, -17.507], [-5.074, -10.714, -17.507], [-5.326, -4.173, -17.506], [-2.052, -1.993, -17.507], [-1.05, -6.352, -16.041], [-4.324, -8.532, -16.043], [-4.571, -1.992, -16.042], [-2.809, -4.172, -16.041], [-2.559, -10.713, -16.043], [-5.075, -10.713, -14.704], [-2.052, -1.991, -14.702], [-1.805, -8.533, -14.7], [-3.567, -6.353, -14.699], [-5.326, -4.173, -14.699], [-2.515, -4.356, -11.612], [-2.516, -0.004, -11.604], [-1.255, -6.539, -11.61], [0.007, -0.005, -11.604], [-3.773, -2.179, -11.607], [-3.778, -6.541, -11.604], [-5.03, -4.367, -11.608], [-2.511, -8.718, -11.601], [-5.036, -8.719, -11.609], [-1.254, -2.178, -11.607], [-2.517, -4.36, -10.51], [-2.516, -0.002, -10.503], [0.002, -0.003, -10.504], [-1.258, -6.539, -10.508], [-3.775, -6.539, -10.503], [-3.777, -2.181, -10.506], [-2.516, -8.724, -10.501], [-5.032, -4.36, -10.508], [-1.256, -2.18, -10.506], [-5.035, -8.722, -10.508], [-5.034, -10.176, -10.021], [-1.256, -3.635, -10.022], [-2.517, -1.458, -10.021], [-1.258, -7.992, -10.023], [-2.515, -10.178, -10.017], [-2.516, -5.813, -10.021], [-3.775, -7.994, -10.022], [-5.034, -5.812, -10.023], [-5.034, -1.456, -10.02], [-3.775, -3.633, -10.018], [-2.517, -10.176, -8.475], [-5.034, -5.818, -8.479], [-1.258, -8.0, -8.477], [-5.038, -10.177, -8.477], [-1.258, -3.634, -8.478], [-2.517, -1.454, -8.475], [-5.034, -1.456, -8.476], [-2.519, -5.816, -8.476], [-3.778, -3.635, -8.475], [-3.776, -8.003, -8.479], [-3.778, -5.087, -7.963], [-1.258, -9.452, -7.963], [-2.518, -7.272, -7.964], [-5.034, -2.908, -7.964], [-3.777, -0.726, -7.964], [-1.258, -5.088, -7.964], [-3.779, -9.455, -7.965], [-5.033, -7.273, -7.967], [-1.257, -0.727, -7.964], [-2.519, -2.91, -7.966], [-3.773, -5.085, -6.418], [-3.775, -0.727, -6.421], [-2.515, -7.264, -6.417], [-5.036, -7.267, -6.421], [-1.256, -9.448, -6.421], [-1.258, -5.086, -6.422], [-5.034, -2.906, -6.421], [-2.517, -2.905, -6.423], [-1.257, -0.727, -6.421], [-3.776, -9.449, -6.421], [-2.512, -4.358, -5.912], [-3.777, -6.539, -5.903], [-5.038, -4.361, -5.911], [-2.515, -8.722, -5.908], [-1.256, -6.535, -5.907], [-5.034, -8.723, -5.912], [-2.515, -0.002, -5.909], [-5.034, -0.0, -5.912], [-1.259, -2.18, -5.91], [-3.775, -2.18, -5.913], [-2.514, -4.358, -4.373], [-1.254, -6.536, -4.368], [-5.034, -4.361, -4.373], [-2.519, -8.72, -4.366], [-5.032, -8.717, -4.371], [-6.293, -10.896, -4.369], [-1.256, -2.181, -4.37], [-3.77, -10.899, -4.369], [-3.776, -6.536, -4.365], [-3.775, -2.178, -4.372], [-5.035, -1.451, -3.858], [-2.514, -1.452, -3.859], [-5.029, -10.171, -3.858], [-1.257, -7.99, -3.861], [-2.517, -10.171, -3.853], [-3.776, -7.99, -3.854], [-5.034, -5.811, -3.854], [-2.513, -5.811, -3.858], [-3.775, -3.633, -3.858], [-1.255, -3.633, -3.857], [-5.036, -1.454, -2.313], [-2.518, -1.454, -2.313], [-5.036, -10.175, -2.313], [-1.259, -7.995, -2.313], [-2.518, -10.175, -2.313], [-3.777, -7.995, -2.313], [-5.036, -5.814, -2.313], [-2.518, -5.814, -2.313], [-3.777, -3.634, -2.313], [-1.259, -3.634, -2.313], [-3.777, -0.727, -1.799], [-1.259, -0.727, -1.799], [-3.777, -9.448, -1.799], [-5.036, -7.268, -1.799], [-1.259, -9.448, -1.799], [-2.518, -7.268, -1.799], [-3.777, -5.088, -1.799], [-1.259, -5.088, -1.799], [-2.518, -2.907, -1.799], [-5.036, -2.907, -1.799], [-3.777, -0.727, -0.257], [-1.259, -0.727, -0.257], [-3.777, -9.448, -0.257], [-5.036, -7.268, -0.257], [-1.259, -9.448, -0.257], [-2.518, -7.268, -0.257], [-3.777, -5.088, -0.257], [-1.259, -5.088, -0.257], [-2.518, -2.907, -0.257], [-5.036, -2.907, -0.257], [-3.777, -10.902, 0.257], [-1.259, -10.902, 0.257], [-2.518, -8.722, 0.257], [-3.777, -6.541, 0.257], [-5.036, -8.722, 0.257], [-1.259, -6.541, 0.257], [-2.518, -4.361, 0.257], [-5.036, -4.361, 0.257], [-1.259, -2.18, 0.257], [-3.777, -2.18, 0.257], [-3.777, -10.902, 1.799], [-1.259, -10.902, 1.799], [-2.518, -8.722, 1.799], [-3.777, -6.541, 1.799], [-5.036, -8.722, 1.799], [-1.259, -6.541, 1.799], [-2.518, -4.361, 1.799], [-5.036, -4.361, 1.799], [-1.259, -2.18, 1.799], [-3.777, -2.18, 1.799], [-2.518, -10.175, 2.313], [-5.036, -10.175, 2.313], [-1.259, -7.995, 2.313], [-2.518, -5.814, 2.313], [-3.777, -7.995, 2.313], [-5.036, -5.814, 2.313], [-1.259, -3.634, 2.313], [-3.777, -3.634, 2.313], [-5.036, -1.454, 2.313], [-2.518, -1.454, 2.313], [-2.517, -10.172, 3.855], [-5.04, -10.174, 3.858], [-1.258, -7.993, 3.859], [-2.521, -5.817, 3.857], [-3.776, -7.996, 3.856], [-5.038, -5.815, 3.854], [-1.26, -3.631, 3.857], [-3.78, -3.635, 3.857], [-5.037, -1.453, 3.857], [-2.52, -1.45, 3.857], [-5.037, -2.907, 4.369], [-1.261, -5.087, 4.367], [-3.778, -9.449, 4.37], [-1.261, -9.445, 4.373], [-2.521, -2.905, 4.366], [-3.779, -0.726, 4.369], [-3.781, -5.09, 4.367], [-5.033, -7.267, 4.368], [-2.519, -7.27, 4.368], [-1.26, -0.724, 4.369], [-1.256, -5.088, 5.909], [-5.034, -2.906, 5.908], [-3.778, -9.449, 5.91], [-1.258, -9.452, 5.914], [-2.512, -2.906, 5.908], [-2.521, -7.269, 5.909], [-3.773, -5.083, 5.908], [-3.774, -0.727, 5.91], [-5.034, -7.268, 5.909], [-1.255, -0.725, 5.91], [-5.034, -4.36, 6.422], [-3.773, -2.182, 6.421], [-5.037, -8.721, 6.425], [-3.777, -6.537, 6.42], [-2.513, -4.359, 6.42], [-3.773, -10.902, 6.426], [-1.261, -6.544, 6.419], [-1.255, -2.179, 6.422], [-2.517, -8.722, 6.42], [-6.29, -10.904, 6.425], [-5.036, -4.359, 7.968], [-1.262, -6.544, 7.97], [-5.037, -8.72, 7.972], [-3.775, -2.177, 7.97], [-2.518, -4.364, 7.968], [-3.782, -6.543, 7.968], [-1.258, -2.177, 7.969], [-2.518, 0.003, 7.976], [-2.521, -8.719, 7.969], [-1.259, -10.899, 7.972], [-1.261, -7.998, 8.452], [-3.775, -3.632, 8.444], [-5.034, -1.452, 8.454], [-2.518, -1.452, 8.454], [-5.037, -10.172, 8.456], [-2.522, -5.817, 8.446], [-2.517, -10.171, 8.46], [-5.039, -5.814, 8.448], [-1.262, -3.633, 8.445], [-3.78, -7.995, 8.455], [-1.261, -7.99, 9.552], [-3.767, -3.632, 9.544], [-5.03, -1.455, 9.554], [-5.039, -10.171, 9.557], [-2.525, -1.447, 9.555], [-2.512, -5.817, 9.546], [-2.518, -10.167, 9.562], [-5.041, -5.818, 9.548], [-1.267, -3.631, 9.546], [-3.777, -7.996, 9.557], [-4.685, -9.812, 12.648], [-1.411, -7.633, 12.648], [-3.174, -5.452, 12.651], [-1.664, -1.09, 12.651], [-4.935, -3.271, 12.652], [-5.694, -5.451, 13.993], [-3.932, -7.632, 13.992], [-2.421, -3.27, 13.993], [-4.185, -1.089, 13.994], [-2.171, -9.811, 13.993], [-4.939, -3.27, 15.456], [-1.414, -7.63, 15.456], [-4.688, -9.811, 15.456], [-3.176, -5.45, 15.456], [-1.666, -1.089, 15.456], [-2.422, -3.269, 16.913], [-4.184, -1.088, 16.913], [-3.932, -7.63, 16.912], [-5.695, -5.449, 16.913], [-2.17, -9.81, 16.912], [-1.668, -1.088, 18.344], [-4.689, -9.81, 18.343], [-3.179, -5.449, 18.344], [-4.941, -3.269, 18.344], [-1.416, -7.629, 18.343], [-2.423, -3.268, 19.776], [-4.185, -1.088, 19.776], [-3.934, -7.629, 19.775], [-5.696, -5.448, 19.776], [-2.171, -9.809, 19.775]]}, "structure_relaxed_in_r2scan": {"lattice_angstrom": [[-5.035, 0.0, 0.0], [-1.259, -10.902, 0.0], [0.385, 0.909, 38.71]], "species": ["Al", "Al", "Al", "Al", "Al", "Ti", "Ti", "Ti", "Ti", "Ti", "Al", "Al", "Al", "Al", "Al", "H", "H", "H", "H", "H", "H", "H", "H", "H", "H", "C", "C", "C", "C", "C", "C", "C", "C", "C", "C", "C", "C", "C", "C", "C", "C", "C", "C", "C", "C", "C", "C", "C", "C", "C", "C", "C", "C", "C", "C", "C", "C", "C", "C", "C", "C", "C", "C", "C", "C", "C", "C", "C", "C", "C", "C", "C", "C", "C", "C", "C", "C", "C", "C", "C", "C", "C", "C", "C", "C", "C", "C", "C", "C", "C", "C", "C", "C", "C", "C", "C", "C", "C", "C", "C", "C", "C", "C", "C", "C", "C", "C", "C", "C", "C", "C", "C", "C", "C", "C", "C", "C", "C", "C", "C", "C", "C", "C", "C", "C", "C", "C", "C", "C", "C", "C", "C", "C", "C", "C", "C", "C", "C", "C", "C", "C", "C", "C", "C", "C", "C", "C", "C", "C", "C", "C", "C", "C", "C", "C", "C", "C", "C", "C", "C", "C", "C", "C", "C", "C", "C", "C", "C", "C", "C", "C", "C", "C", "C", "C", "C", "C", "C", "C", "C", "C", "C", "C", "C", "C", "C", "C", "C", "C", "C", "C", "C", "C", "C", "C", "C", "C", "C", "C", "C", "C", "C", "C", "C", "C", "C", "C", "C", "C", "C", "C", "C", "C", "C", "C", "C", "C", "C", "C", "C", "C", "C", "C", "C", "C", "H", "H", "H", "H", "H", "H", "H", "H", "H", "H", "Al", "Al", "Al", "Al", "Al", "Ti", "Ti", "Ti", "Ti", "Ti", "Al", "Al", "Al", "Al", "Al", "Ti", "Ti", "Ti", "Ti", "Ti", "Al", "Al", "Al", "Al", "Al", "Ti", "Ti", "Ti", "Ti", "Ti"], "cartesian_positions_angstrom": [[-3.565, -6.36, -17.492], [-1.803, -8.541, -17.492], [-5.075, -10.721, -17.492], [-5.326, -4.18, -17.491], [-2.053, -2.0, -17.492], [-1.05, -6.36, -16.031], [-4.323, -8.54, -16.033], [-4.571, -2.0, -16.032], [-2.809, -4.18, -16.031], [-2.558, -10.72, -16.033], [-5.075, -10.721, -14.687], [-2.052, -1.999, -14.686], [-1.804, -8.54, -14.685], [-3.566, -6.36, -14.684], [-5.326, -4.18, -14.684], [-2.518, -4.36, -11.618], [-2.515, 0.001, -11.616], [-1.258, -6.54, -11.617], [-0.003, -0.001, -11.616], [-3.778, -2.18, -11.617], [-3.777, -6.541, -11.616], [-5.034, -4.361, -11.617], [-2.52, -8.722, -11.616], [-5.033, -8.72, -11.616], [-1.257, -2.18, -11.616], [-2.517, -4.36, -10.515], [-2.517, 0.001, -10.513], [0.0, 0.0, -10.513], [-1.258, -6.541, -10.514], [-3.776, -6.54, -10.512], [-3.776, -2.18, -10.514], [-2.517, -8.721, -10.512], [-5.035, -4.36, -10.512], [-1.259, -2.18, -10.512], [-5.035, -8.721, -10.513], [-5.035, -10.175, -10.026], [-1.259, -3.633, -10.027], [-2.518, -1.453, -10.027], [-1.258, -7.994, -10.027], [-2.517, -10.175, -10.027], [-2.517, -5.813, -10.028], [-3.776, -7.994, -10.026], [-5.035, -5.814, -10.027], [-5.035, -1.453, -10.027], [-3.776, -3.633, -10.027], [-2.517, -10.175, -8.479], [-5.035, -5.813, -8.478], [-1.258, -7.995, -8.478], [-5.035, -10.175, -8.478], [-1.258, -3.633, -8.478], [-2.517, -1.453, -8.478], [-5.035, -1.453, -8.478], [-2.517, -5.814, -8.479], [-3.776, -3.632, -8.479], [-3.776, -7.994, -8.478], [-3.776, -5.086, -7.966], [-1.259, -9.449, -7.966], [-2.517, -7.267, -7.966], [-5.035, -2.907, -7.965], [-3.776, -0.726, -7.965], [-1.259, -5.087, -7.965], [-3.776, -9.448, -7.966], [-5.035, -7.267, -7.965], [-1.258, -0.726, -7.965], [-2.517, -2.906, -7.965], [-3.777, -5.087, -6.424], [-3.776, -0.727, -6.423], [-2.517, -7.268, -6.423], [-5.035, -7.268, -6.423], [-1.258, -9.448, -6.424], [-1.258, -5.086, -6.422], [-5.036, -2.907, -6.424], [-2.517, -2.908, -6.423], [-1.259, -0.726, -6.423], [-3.777, -9.448, -6.424], [-2.518, -4.361, -5.91], [-3.776, -6.54, -5.91], [-5.035, -4.36, -5.908], [-2.518, -8.722, -5.91], [-1.259, -6.54, -5.91], [-5.036, -8.722, -5.909], [-2.518, 0.0, -5.91], [-5.035, 0.0, -5.91], [-1.259, -2.18, -5.91], [-3.776, -2.181, -5.911], [-2.517, -4.361, -4.368], [-1.259, -6.541, -4.368], [-5.036, -4.362, -4.367], [-2.518, -8.722, -4.368], [-5.035, -8.722, -4.368], [-6.295, -10.902, -4.368], [-1.259, -2.18, -4.369], [-3.776, -10.902, -4.368], [-3.777, -6.542, -4.368], [-3.776, -2.181, -4.369], [-5.036, -1.454, -3.854], [-2.518, -1.453, -3.854], [-5.036, -10.176, -3.855], [-1.259, -7.995, -3.854], [-2.518, -10.175, -3.854], [-3.776, -7.995, -3.854], [-5.035, -5.815, -3.854], [-2.518, -5.815, -3.854], [-3.777, -3.634, -3.855], [-1.259, -3.634, -3.854], [-5.036, -1.454, -2.313], [-2.518, -1.454, -2.313], [-5.036, -10.175, -2.313], [-1.259, -7.995, -2.313], [-2.518, -10.175, -2.313], [-3.777, -7.995, -2.313], [-5.036, -5.814, -2.313], [-2.518, -5.814, -2.313], [-3.777, -3.634, -2.313], [-1.259, -3.634, -2.313], [-3.777, -0.727, -1.799], [-1.259, -0.727, -1.799], [-3.777, -9.448, -1.799], [-5.036, -7.268, -1.799], [-1.259, -9.448, -1.799], [-2.518, -7.268, -1.799], [-3.777, -5.088, -1.799], [-1.259, -5.088, -1.799], [-2.518, -2.907, -1.799], [-5.036, -2.907, -1.799], [-3.777, -0.727, -0.257], [-1.259, -0.727, -0.257], [-3.777, -9.448, -0.257], [-5.036, -7.268, -0.257], [-1.259, -9.448, -0.257], [-2.518, -7.268, -0.257], [-3.777, -5.088, -0.257], [-1.259, -5.088, -0.257], [-2.518, -2.907, -0.257], [-5.036, -2.907, -0.257], [-3.777, -10.902, 0.257], [-1.259, -10.902, 0.257], [-2.518, -8.722, 0.257], [-3.777, -6.541, 0.257], [-5.036, -8.722, 0.257], [-1.259, -6.541, 0.257], [-2.518, -4.361, 0.257], [-5.036, -4.361, 0.257], [-1.259, -2.18, 0.257], [-3.777, -2.18, 0.257], [-3.777, -10.902, 1.799], [-1.259, -10.902, 1.799], [-2.518, -8.722, 1.799], [-3.777, -6.541, 1.799], [-5.036, -8.722, 1.799], [-1.259, -6.541, 1.799], [-2.518, -4.361, 1.799], [-5.036, -4.361, 1.799], [-1.259, -2.18, 1.799], [-3.777, -2.18, 1.799], [-2.518, -10.175, 2.313], [-5.036, -10.175, 2.313], [-1.259, -7.995, 2.313], [-2.518, -5.814, 2.313], [-3.777, -7.995, 2.313], [-5.036, -5.814, 2.313], [-1.259, -3.634, 2.313], [-3.777, -3.634, 2.313], [-5.036, -1.454, 2.313], [-2.518, -1.454, 2.313], [-2.518, -10.175, 3.854], [-5.035, -10.175, 3.854], [-1.26, -7.995, 3.854], [-2.518, -5.814, 3.854], [-3.777, -7.994, 3.854], [-5.035, -5.814, 3.854], [-1.259, -3.635, 3.855], [-3.777, -3.633, 3.854], [-5.035, -1.454, 3.854], [-2.518, -1.454, 3.854], [-5.036, -2.907, 4.368], [-1.259, -5.088, 4.368], [-3.777, -9.448, 4.368], [-1.259, -9.449, 4.368], [-2.518, -2.907, 4.368], [-3.777, -0.727, 4.368], [-3.777, -5.087, 4.368], [-5.036, -7.268, 4.368], [-2.518, -7.268, 4.368], [-1.259, -0.727, 4.368], [-1.259, -5.086, 5.91], [-5.036, -2.907, 5.91], [-3.776, -9.449, 5.911], [-1.259, -9.448, 5.91], [-2.518, -2.907, 5.911], [-2.517, -7.268, 5.91], [-3.777, -5.088, 5.91], [-3.778, -0.727, 5.91], [-5.035, -7.268, 5.91], [-1.259, -0.727, 5.91], [-5.035, -4.361, 6.424], [-3.778, -2.181, 6.424], [-5.035, -8.722, 6.422], [-3.776, -6.542, 6.423], [-2.519, -4.361, 6.423], [-3.777, -10.903, 6.422], [-1.258, -6.54, 6.422], [-1.259, -2.181, 6.423], [-2.518, -8.721, 6.424], [-6.295, -10.901, 6.423], [-5.036, -4.361, 7.972], [-1.258, -6.541, 7.972], [-5.035, -8.721, 7.971], [-3.777, -2.18, 7.972], [-2.518, -4.36, 7.971], [-3.776, -6.542, 7.972], [-1.26, -2.18, 7.972], [-2.518, 0.001, 7.971], [-2.518, -8.722, 7.972], [-1.259, -10.902, 7.971], [-1.258, -7.995, 8.456], [-3.777, -3.634, 8.458], [-5.036, -1.453, 8.458], [-2.518, -1.453, 8.457], [-5.036, -10.175, 8.457], [-2.518, -5.814, 8.456], [-2.518, -10.175, 8.459], [-5.035, -5.815, 8.459], [-1.259, -3.634, 8.458], [-3.777, -7.995, 8.459], [-1.258, -7.996, 9.561], [-3.775, -3.633, 9.561], [-5.034, -1.453, 9.561], [-5.037, -10.176, 9.561], [-2.521, -1.454, 9.561], [-2.516, -5.814, 9.56], [-2.517, -10.174, 9.562], [-5.036, -5.815, 9.562], [-1.261, -3.635, 9.561], [-3.776, -7.994, 9.562], [-4.686, -9.815, 12.639], [-1.412, -7.635, 12.64], [-3.175, -5.454, 12.641], [-1.665, -1.093, 12.641], [-4.937, -3.274, 12.642], [-5.694, -5.454, 13.988], [-3.932, -7.635, 13.988], [-2.421, -3.274, 13.988], [-4.185, -1.093, 13.988], [-2.171, -9.815, 13.988], [-4.939, -3.273, 15.447], [-1.414, -7.634, 15.447], [-4.688, -9.814, 15.447], [-3.176, -5.454, 15.447], [-1.667, -1.093, 15.447], [-2.422, -3.273, 16.906], [-4.184, -1.092, 16.906], [-3.932, -7.634, 16.906], [-5.694, -5.453, 16.906], [-2.17, -9.814, 16.906], [-1.667, -1.092, 18.333], [-4.689, -9.814, 18.332], [-3.178, -5.453, 18.333], [-4.94, -3.273, 18.333], [-1.416, -7.633, 18.332], [-2.422, -3.272, 19.76], [-4.185, -1.092, 19.76], [-3.933, -7.633, 19.759], [-5.696, -5.453, 19.76], [-2.171, -9.813, 19.759]]}}], "notes_on_the_results": {"notes": ["at hole barriers under 0.59 eV the Fermi level is inside r²SCAN's own valence band, whose holes may hold the barrier up", "the search could add or remove atoms at the chemical potentials given, as if from a reservoir, and the interface energy includes what that gained; had the two crystals been their only source, with pure elements left over, the same cells would give 0.94 J/m², or less if those elements reacted in turn"]}, "run_times": ["structure search with the learned potential PET-MAD, 3 runs (228 to 265 atoms): 1,671 to 3,063 s each on 16 vCPUs (AMD EPYC).", "r²SCAN relaxation in our DFT code, 3 runs (228 to 265 atoms): 524 to 597 s each on 16 vCPUs (AMD EPYC, Intel Xeon).", "r²SCAN single point in our DFT code, 3 runs (228 to 265 atoms): 656 to 1,158 s each on 16 vCPUs (AMD EPYC, Intel Xeon)."]}